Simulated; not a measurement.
{"series": "Knocking Br, kicked with any ligands of its own, off bare Mo(110), along the normal, after a modification (added Br)", "what_changes": "the coverage, and with it the site", "about": "These values are gathered from the members' own records, and the series may have further members that aren't given here. A pair of members is compared in the methods that have both. The methods disagree on it if two put it in opposite orders, each by more than any stated margin, and it's otherwise too close to tell if one is within that margin. Signs are counted likewise. A percentage is null where the mean size is within the margin. Agreement between methods doesn't show that they're right.", "quantities": [{"quantity": "the least kick that takes it off, in eV", "methods_and_checks": ["Molecular dynamics in r²SCAN in VASP, on few k-points, with each threshold found to within 3%. Where surfaces are compared, each has one site, chosen for its few bonds to the host, and beside a foreign atom if any is. It needn't be the easiest site. A group's atoms all get the same velocity, and the threshold for a recoil of just one of them could be quite different. A sample was searched again in other functionals. Three thresholds in r²SCAN were checked against electron-beam damage. A threshold's largest part is the energy to free an atom, which was checked by 24 elements' cohesive energies, without zero-point or spin–orbit terms. In r²SCAN those are a mean of 0.36 eV (6%) off, and the differences between elements 0.51 eV (25%), of which 94% have the right sign. The three thresholds meet the marks that were set beforehand, but those differences miss theirs, of 20%, so a comparison between elemental solids is rough."], "members": [{"member": "1 in the cell, or 1.2 per nm²: Br from atom 60, with 3 bonds to Mo", "r²SCAN": 4.23}, {"member": "3 in the cell, or 3.6 per nm²: Br from atom 60, with 3 bonds to Mo", "note": "Its own record lists doubts.", "r²SCAN": 4.29}, {"member": "4 in the cell, or 4.8 per nm²: Br from atom 42, with 3 bonds to Mo", "note": "Its own record lists doubts.", "r²SCAN": 4.23}, {"member": "6 in the cell, or 7.2 per nm²: Br from atom 61, with 3 bonds to Mo", "note": "Its own record lists doubts.", "r²SCAN": 3.98}, {"member": "9 in the cell, or 10.7 per nm²: Br from atom 38, with 1 bond to Mo", "note": "Its own record lists doubts.", "r²SCAN": 2.4}, {"member": "12 in the cell, or 14.3 per nm²: Br from atom 62, with 3 bonds to Br and Mo", "note": "The search was stopped unfinished, for want of computing time. A kick of 2.246 eV took the Br off, as Br₅Mo. The threshold may be much lower."}]}, {"quantity": "the frozen removal energy, in eV", "methods_and_checks": ["In VASP, on few k-points. The energy to take the kicked atoms far away with every atom frozen, theirs and the slab's, as single points on the r²SCAN structure. The slab and the free atoms are each neutral, and each the lowest that a few starting spins led to. The other methods start from r²SCAN's electronic states, and only rVV10 has long-range dispersion. Nothing relaxes, so it's more than a desorption energy. It can't be measured."], "members": [{"member": "1 in the cell, or 1.2 per nm²: Br from atom 60, with 3 bonds to Mo", "r²SCAN": 4.12, "r²SCAN+rVV10": 4.32, "PBEsol": 4.38, "RPBE": 3.53}, {"member": "3 in the cell, or 3.6 per nm²: Br from atom 60, with 3 bonds to Mo", "note": "Its own record lists doubts.", "r²SCAN": 4.16, "r²SCAN+rVV10": 4.37, "PBEsol": 4.42, "RPBE": 3.58}, {"member": "4 in the cell, or 4.8 per nm²: Br from atom 42, with 3 bonds to Mo", "note": "Its own record lists doubts.", "r²SCAN": 4.09, "r²SCAN+rVV10": 4.32, "PBEsol": 4.35, "RPBE": 3.49}, {"member": "6 in the cell, or 7.2 per nm²: Br from atom 61, with 3 bonds to Mo", "note": "Its own record lists doubts.", "r²SCAN": 3.74, "r²SCAN+rVV10": 4.0, "PBEsol": 4.01, "RPBE": 3.07}, {"member": "9 in the cell, or 10.7 per nm²: Br from atom 38, with 1 bond to Mo", "note": "Its own record lists doubts.", "r²SCAN": 2.5, "r²SCAN+rVV10": 2.77, "PBEsol": 2.85, "RPBE": 1.91}, {"member": "12 in the cell, or 14.3 per nm²: Br from atom 62, with 3 bonds to Br and Mo", "r²SCAN": 2.38, "r²SCAN+rVV10": 2.7, "PBEsol": 2.79, "RPBE": 1.72}], "agreement": {"margin": 0.1, "all methods": {"on_each_member's_sign": {"agree": 6, "disagree": 0}, "on_each_pair's_order": {"agree": 11, "disagree": 0, "too_close_to_tell": 4}}, "r²SCAN+rVV10 against r²SCAN": {"on_each_member's_sign": {"agree": 6, "disagree": 0}, "on_each_pair's_order": {"agree": 11, "disagree": 0, "too_close_to_tell": 4}, "mean_difference": 0.248, "mean_absolute_difference_as_percent_of_the_mean_size": 7.1, "mean_absolute_difference_in_changes_between_members_as_percent_of_their_mean_size": 5.7}, "PBEsol against r²SCAN": {"on_each_member's_sign": {"agree": 6, "disagree": 0}, "on_each_pair's_order": {"agree": 11, "disagree": 0, "too_close_to_tell": 4}, "mean_difference": 0.302, "mean_absolute_difference_as_percent_of_the_mean_size": 8.6, "mean_absolute_difference_in_changes_between_members_as_percent_of_their_mean_size": 7.3}, "RPBE against r²SCAN": {"on_each_member's_sign": {"agree": 6, "disagree": 0}, "on_each_pair's_order": {"agree": 12, "disagree": 0, "too_close_to_tell": 3}, "mean_difference": -0.615, "mean_absolute_difference_as_percent_of_the_mean_size": 17.6, "mean_absolute_difference_in_changes_between_members_as_percent_of_their_mean_size": 4.7}}}]}